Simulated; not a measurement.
{"property": "capture of carriers at a defect's level", "host": "wurtzite AlN", "formula": "AlN", "space_group": "P6_3mc", "defect": "B on a site of Al next to Si on a site of Al", "symbol": "B_Al–Si_Al", "level": "(+2/+1)", "series": ["Capture at the levels of B_Al–Si_Al in wurtzite AlN", "Capture at the (+2/+1) level of B_Al in wurtzite AlN, alone and with a neighbouring defect", "Capture at the (+2/+1) level of Si_Al in wurtzite AlN, alone and with a neighbouring defect"], "method": "Every value is calculated by DFT, and not measured, in our plane-wave PAW DFT code. Each is under its method's name: the screened hybrid HSE06; DD-r²SCAN, which is r²SCAN with a share of 1/ε∞ = 0.236 of unscreened exact exchange; the middle-range hybrid HISS; or plain r²SCAN, whose gap is too narrow. The cell has 160 sites, on r²SCAN's lattice, with one mean-value k-point and smooth cutoffs centred on 480 eV (HSE06 and HISS) and 510 eV (DD-r²SCAN and r²SCAN). Each charge's start came from a search of many sites, shapes and spins in r²SCAN and HSE06, on an earlier build. HSE06 relaxed those starts. To find two states that a downhill path joins, one charge's structure is then given the other charge and relaxed. Each method relaxed both states at those spins, and followed each along the line through the minima, with closed shells kept unpolarised. Lower electronic states were searched for at both minima's structures, and not at the other points. The points take a looser SCF tolerance than the default, which moved a test's energy by under 0.2 meV. Where the carrier leaves its orbital on the defect, the difference of the two curves is extended as a straight line. Levels have Kumagai and Oba's correction (Phys. Rev. B 89, 195205), and count from that method's own band edges. The ions beyond the cell are added, as a second vibration that a point charge displaces, to the relaxation energies, Huang–Rhys factors, light, barriers and cross-sections. Cross-sections follow Alkauskas, Yan and Van de Walle (Phys. Rev. B 90, 075202), on each method's anharmonic curves. All take HSE06's electron–phonon coupling with the bands within 26 meV of the edge, uncorrected for the cell's charge, and a point charge's Sommerfeld factor at HSE06's harmonic mean mass. That analysis is by our own code. There is no spin–orbit coupling, dispersion term, vibrational entropy or narrowing of the gap by vibrations.", "lab_check": {"result": "This kind missed most of the marks that were set before it was compared with measurements. Only its levels passed. The figures are HSE06's, mostly for Si, Ge and GaN, and no gate oxide or silicon nitride was checked.", "levels": "Passed in HSE06 and DD-r²SCAN, and missed in the other two. 55 of 57 were found, and missed by 0.13 eV on average (10% of the gap), and by up to 0.67. DD-r²SCAN's missed by 0.13, HISS's by 0.18 and r²SCAN's by 0.28. Differences within a host missed by 0.14 eV, which is 90% of their mean size, though those over 0.2 eV had the right sign in 93% of pairs. The only three in oxides (Ga₂O₃ and ZnO) were all about 0.4 eV too shallow (34 to 71% of their depth). HSE06's gaps of GaN and AlN are 8% too narrow, and the other hybrids' 5 to 16% too wide. Oxides' gaps may be further off.", "relaxation_energies": "Missed. 20 were too large by 0.17 eV on average (53% of the measured mean), as an offset and not a factor, and the other hybrids' were larger still. In GaN about 0.07 eV of that comes from how the measured ones are defined. Changes within a host were good to 28%, and those over 0.1 eV had the right sign in 96% of pairs. Ten phonon energies were 37% too low, largely as they leave out the ions beyond the cell.", "light": "Missed. All 16 energies were too low, by 0.45 eV on average (17%; DD-r²SCAN's missed by 12% and HISS's by 11%) and by up to 1.3 in ZnO, though changes over 0.2 eV within a host all had the right sign. Ten widths in GaN were within 11% on average, but their order was unreliable.", "cross_sections": "Missed badly. 30 of 44 got a value. The 16 that release under three times their relaxation energy were off by a median factor of 10, and by up to 10⁵. The other 14 were off by a median factor of about 6,000, and by up to 10¹⁰ or more, nearly all too low, as were all 7 at attractive centres.", "barriers": "Missed. The cross-sections' own had a value for only 11, which missed by 0.02 eV on average, or as much as their size. Of the 16 classical barriers on the curves, 8 were under 0.1 eV, and the rest were 0.12 to 2.3 eV. So a high barrier or a small cross-section here doesn't show that the real capture is slow."}, "known_error": "A random sample, of 69 levels of 25 defects, was repeated in HSE06 in a cell about twice as large, at one k-point. In gaps over 2 eV the levels moved by 0.3% of the gap on average, the relaxation energies by 1.5% of their mean and the barriers by 5% of theirs. In narrower gaps those were 1.3%, 7% and 27%, the last mostly in a few cases. Cross-sections typically moved under twofold, but at worst by over 10⁵ (in Ge). By the later, fuller set of those repeats, about one in nine distances between the minima, and one in seven Huang–Rhys factors, moved by 10% or more. Searching 26 crossings in all coordinates changed their barriers by about 20% of their mean, and lowered 5 by over 0.1 eV. In a small cell, VASP's HSE06 repeated 172 sums of the two relaxation energies to 0.3% of their mean in the wider gaps, and to 0.5% in the narrower. In one more it ended in another electronic state, and was 55% higher. A barrier that rests on an extended curve is rough. Searching 61 defects again, with three times the random moves, found a lower state at 7 of their 183 stable charges (4%).", "definitions": "Q is the mass-weighted distance along the straight line from the higher charge's minimum (x = 0) to the lower's (x = 1). A charge's relaxation energy is its energy at the other's structure above its own minimum. Its phonon energy is from the cell's curvature along Q about that minimum, and its Huang–Rhys factor counts the phonons in its relaxation. A barrier on the curves is the least classical energy at which the two states meet, with the carrier at its band's edge. Tunnelling or a crossing off the line can make a real activation energy far lower, and a repulsive centre's field adds to it. Marcus's is (released − λ)²/4λ, for the mean relaxation energy λ, where the two are within twofold. A capture is inverted if it releases more than the final charge's relaxation energy. Light's energies are vertical ones, between the level and that band's edge. They're given where they lie in the gap and both charges keep the carrier on the defect, and don't show that it glows. A width is at half height, for a Gaussian. It takes one vibration along the line for all those in the cell, and so is narrower than they would give wherever soft and stiff ones both take part. A cross-section is for direct capture by many phonons alone, into one final structure, and is the coefficient over √(3kT/m), with the density-of-states mass. It leaves out capture through excited or hydrogen-like states, other vibrations, Auger capture and light, so a real one can be far larger. The carrier is taken to be in its band, though many oxides trap holes by themselves. A host's atom between the sites, with an empty site beside it, has sometimes just swung aside by about 1 Å, with its bonds whole. A small v is a vacancy.", "notes_with_values_in_HSE06_unless_they_name_another_method": ["Some of these results are doubtful; see the notes after them."], "band_gap_eV": {"HSE06": 5.59, "DD-r²SCAN": 6.65, "HISS": 6.62, "r²SCAN": 4.91}, "level_above_valence_band_eV": {"HSE06": 0.17, "DD-r²SCAN": 0.74, "HISS": 0.66, "r²SCAN": -0.31}, "distance_between_the_minima_u½Å": {"HSE06": 1.42, "DD-r²SCAN": 1.36, "HISS": 1.36, "r²SCAN": 1.32}, "longest_move_of_an_atom_Å": {"HSE06": 0.2, "DD-r²SCAN": 0.17, "HISS": 0.17, "r²SCAN": 0.19}, "part_of_each_relaxation_energy_from_ions_beyond_the_cell_eV": 0.2, "states": [{"charge": 2, "net_spin_μB": 1, "structure_in_HSE06": "One B lies 0.53 Å from a 4-fold site of Al, with 3 N at 1.52 Å. One Si lies on a 4-fold site of Al, with 4 N at 1.75 to 1.78 Å. Those two atoms are 3.64 Å apart.", "relaxation_is_a_rough_one_from_an_extended_curve_in": "r²SCAN", "relaxation_energy_eV": {"HSE06": 0.87, "DD-r²SCAN": 0.95, "HISS": 1.01, "r²SCAN": 0.75}, "phonon_energy_meV": {"HSE06": 56, "DD-r²SCAN": 59, "HISS": 61, "r²SCAN": 54}, "Huang_Rhys_factor": {"HSE06": 14.0, "DD-r²SCAN": 14.0, "HISS": 15.0, "r²SCAN": 12.0}}, {"charge": 1, "net_spin_μB": 0, "structure_in_HSE06": "One B lies 0.41 Å from a 4-fold site of Al, with 3 N at 1.55 Å. One Si lies on a 4-fold site of Al, with 4 N at 1.71 to 1.79 Å. Those two atoms are 3.45 Å apart.", "relaxation_energy_eV": {"HSE06": 0.94, "DD-r²SCAN": 0.99, "HISS": 1.03, "r²SCAN": 0.85}, "phonon_energy_meV": {"HSE06": 56, "DD-r²SCAN": 60, "HISS": 62, "r²SCAN": 56}, "Huang_Rhys_factor": {"HSE06": 15.0, "DD-r²SCAN": 15.0, "HISS": 15.0, "r²SCAN": 13.0}}], "electron_capture": {"reaction": "B_Al–Si_Al(+2) + e⁻ → B_Al–Si_Al(+1)", "centre": "attractive", "energy_released_eV": {"HSE06": 5.43, "DD-r²SCAN": 5.91, "HISS": 5.95, "r²SCAN": 5.22}, "barrier_on_the_curves_eV": {"HSE06": "over 2.5", "DD-r²SCAN": "over 2.5", "HISS": "over 2.5", "r²SCAN": "over 2.5"}, "Marcus's_barrier_eV": {"HSE06": "over 2.5", "DD-r²SCAN": "over 2.5", "HISS": "over 2.5", "r²SCAN": "over 2.5"}, "emitted_light_eV": {"HSE06": 4.48, "DD-r²SCAN": 4.92, "HISS": 4.92, "r²SCAN": 4.37}, "its_width_at_0_K_eV": {"HSE06": 0.59, "DD-r²SCAN": 0.62, "HISS": 0.63, "r²SCAN": 0.58}, "doubts_on_the_cross_section": "In HSE06 the capture releases over three times its relaxation energy, where one vibration gives far too little, and other routes usually take over. An attractive centre often captures much faster through its hydrogen-like states.", "direct_multiphonon_cross_section_at_300_K_cm²": {"HSE06": "under 1e-24", "DD-r²SCAN": "under 1e-24", "HISS": "under 1e-24", "r²SCAN": "under 1e-24"}, "in_HSE06": {"coupling_eV_per_u½Å": 0.036, "coupling_taken_at": "B_Al–Si_Al(+1)", "Sommerfeld_factor_at_300_K": 22.0}}, "hole_capture": {"reaction": "B_Al–Si_Al(+1) + h⁺ → B_Al–Si_Al(+2)", "centre": "repulsive", "energy_released_eV": {"HSE06": 0.17, "DD-r²SCAN": 0.74, "HISS": 0.66, "r²SCAN": -0.31}, "barrier_on_the_curves_eV": {"DD-r²SCAN": 0.01, "HISS": 0.03}, "Marcus's_barrier_eV": {"HSE06": 0.15, "DD-r²SCAN": 0.01, "HISS": 0.03, "r²SCAN": 0.39}, "absorbed_light_that_frees_the_carrier_eV": {"HSE06": 1.11, "DD-r²SCAN": 1.73, "HISS": 1.69, "r²SCAN": 0.53}, "doubts_on_the_cross_section": "With the coupling at B_Al–Si_Al(+1) instead, HSE06 gives 1.3e-18 cm².", "direct_multiphonon_cross_section_at_300_K_cm²": {"HSE06": 4.5e-20, "DD-r²SCAN": 6.6e-18, "HISS": 3.7e-18, "r²SCAN": 1e-24}, "its_range_among_the_hybrids_in_decades": 2.2, "in_HSE06": {"coupling_eV_per_u½Å": 0.045, "coupling_taken_at": "B_Al–Si_Al(+2)", "Sommerfeld_factor_at_300_K": 0.0011, "coefficient_at_300_K_cm³_per_s": 4.2e-13, "cross_section_cm²": {"150 K": 1.5e-21, "450 K": 3.1e-19}, "its_activation_energy_near_300_K_eV": 0.13}}, "agreement_between_methods": {"the_level_lies": {"in the gap's lower half": "HSE06, DD-r²SCAN and HISS", "outside the gap": "r²SCAN"}, "the_lower_barrier_on_the_curves_is": {"the hole's": "HSE06, DD-r²SCAN, HISS and r²SCAN"}, "the_electron's_capture_is": {"inverted": "HSE06, DD-r²SCAN, HISS and r²SCAN"}, "the_hole's_capture_is": {"not inverted": "HSE06, DD-r²SCAN, HISS and r²SCAN"}, "range_of_λ_among_the_hybrids_as_percent_of_its_mean": 12}, "atoms_in_HSE06": {"orbital_that_takes_the_carrier": "By Löwdin's projections at x = 0.5 and one k-point, which can make like atoms differ, it has 65% on N7 (mostly p) and 5% on N5 (mostly p), and 3% on the half of the atoms that is furthest from the defect.", "bonds_and_near_distances_that_change_most_Å_from_+2_to_+1": ["Al1–N7 1.955 → 1.887", "N7–Si1 1.776 → 1.714", "Al2–N7 1.931 → 1.875", "N5–Si1 1.757 → 1.790", "N4–Si1 1.753 → 1.785", "N6–Si1 1.762 → 1.793"], "columns": "atom | place at x = 0, in Å from the defect's middle | move to x = 1, in Å | moments at x = 0 and 1, in μB | Bader charges likewise", "nearest_atoms": ["B1 | 1.82 0.11 0.09 | -0.11 -0.05 -0.03 | 0.01 0.00 | 2.23 2.22", "Si1 | -1.82 -0.11 -0.09 | 0.09 -0.05 -0.03 | 0.04 0.00 | 3.14 3.13", "N1 | 2.78 -0.86 -0.58 | -0.01 -0.01 0.00 | 0.01 0.00 | -2.41 -2.42", "N2 | 1.45 1.43 -0.58 | 0.00 0.01 0.00 | 0.01 0.00 | -2.41 -2.42", "N3 | 1.46 -0.09 1.55 | 0.00 0.00 0.02 | 0.02 0.00 | -2.41 -2.43", "N4 | -1.72 1.54 -0.67 | 0.00 0.00 0.00 | 0.00 0.00 | -2.46 -2.46", "N5 | -3.23 -0.98 -0.67 | 0.00 0.00 0.01 | 0.05 0.00 | -2.43 -2.46", "N6 | -1.72 -0.12 1.67 | -0.01 0.00 0.00 | 0.00 0.00 | -2.46 -2.46", "N7 | -0.52 -1.12 -0.76 | 0.16 0.09 0.08 | 0.68 0.00 | -1.76 -2.35", "Al1 | -0.21 -1.03 -2.69 | 0.01 0.01 0.13 | 0.02 0.00 | 2.49 2.48", "Al2 | -0.20 -2.90 -0.08 | -0.01 0.09 -0.03 | 0.02 0.00 | 2.48 2.49", "N8 | -1.74 -3.74 -0.70 | 0.00 0.00 0.01 | 0.04 0.00 | -2.45 -2.48"]}, "curves_in_HSE06": {"columns": "x | Q in u½Å | the cell's energy in eV above its own minimum, of B_Al–Si_Al(+2) | of B_Al–Si_Al(+1). Brackets mark a point that the curve leaves out, as one charge's electrons are changing their state there or before it, and a dash one that wasn't obtained.", "points": ["-1.85 | -2.64 | 2.591 | 5.761", "-1.35 | -1.93 | 1.396 | 3.998", "-0.89 | -1.26 | 0.600 | 2.606", "-0.44 | -0.62 | 0.145 | 1.526", "0.00 | 0.00 | 0.000 | 0.745", "0.25 | 0.36 | 0.046 | 0.420", "0.50 | 0.71 | 0.182 | 0.187", "0.75 | 1.07 | 0.397 | 0.047", "1.00 | 1.42 | 0.670 | 0.000", "1.43 | 2.04 | (0.970) | 0.139", "1.90 | 2.70 | – | 0.598", "2.38 | 3.38 | – | 1.398", "2.88 | 4.09 | – | 2.606"]}, "host_crystal": {"primitive_cell_Å": ["3.1071 0.0000 0.0000", "-1.5536 2.6908 0.0000", "0.0000 0.0000 4.9789"], "supercell_matrix": [[-4, 0, 0], [1, -2, 2], [2, 5, 0]], "nearest_image_Å": 12.4, "means_over_directions_in_r²SCAN": {"optical_permittivity": 4.24, "static_permittivity": 8.23, "mean_longitudinal_optical_phonon_meV": 113}, "masses_of_one_band_and_valley_in_HSE06": {"electron": {"density_of_states": 0.3, "harmonic_mean": 0.3}, "hole": {"density_of_states": 1.6, "harmonic_mean": 0.64}}}, "notes_on_the_results": {"notes_with_values_in_HSE06_unless_they_name_another_method": ["In the search for starts this pair at +2 lay above its separated parts at every Fermi level, so there it isn't bound, and would last only while they can't move.", "In r²SCAN the level lies outside the gap, so one of the two charges would give up its carrier to a band."]}, "run_times": ["HSE06 relaxation and search for lower electronic states in our DFT code, 3 runs (160 atoms): 20 to 21 s each on one H100.", "HSE06 in our DFT code: both charges' relaxations, the points of both curves, and the searches for lower electronic states (160 atoms): 116 s on one H100.", "HSE06 relaxation of the perfect supercell, and band edges in the primitive cell, in our DFT code (160 atoms): 16 s on one H200.", "HSE06 electron–phonon couplings with the band edges in our DFT code (160 atoms): 79 s on one H100.", "DD-r²SCAN in our DFT code: both charges' relaxations, the points of both curves, and the searches for lower electronic states (160 atoms): 142 s on one H100.", "DD-r²SCAN relaxation of the perfect supercell, and band edges in the primitive cell, in our DFT code (160 atoms): 17 s on one H200.", "HISS in our DFT code: both charges' relaxations, the points of both curves, and the searches for lower electronic states (160 atoms): 152 s on one H100.", "HISS relaxation of the perfect supercell, and band edges in the primitive cell, in our DFT code (160 atoms): 34 s on one H200.", "r²SCAN in our DFT code: both charges' relaxations, the points of both curves, and the searches for lower electronic states (160 atoms): 391 s on 32 vCPUs (Intel Xeon 6975P-C).", "r²SCAN relaxation of the perfect supercell, and band edges in the primitive cell, in our DFT code (160 atoms): 12 s on one H200."]}